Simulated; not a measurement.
{"formula": "SrOsO3", "space_group": "C2/m", "property": "band gap", "method": {"name": "HSE06, without phonons or spin–orbit coupling", "program": "dft", "known_error": "In our one test on a magnet of a 4d or 5d metal HSE06's gap was about 2 eV wider than the measured one, and in 44 magnetic insulators of 3d metals it missed by 0.7 eV on average."}, "notes": ["Whether the gap is direct is judged in the zone of the magnetic cell, which is twice as large as the crystal's primitive cell and folds its bands.", "Spin–orbit coupling, which is left out, may change this gap.", "An atomic sphere holds only a third to three quarters of a 4d or 5d ion's spin.", "The remaining notes are on the crystal's structure and ground state.", "The magnetic orders were compared without spin–orbit coupling, which is strong on Os, and can change which is lowest.", "r²SCAN can choose the wrong magnetic order, or give one to a crystal that really has none."], "structure": {"cell": {"a": 12.936, "b": 5.755, "c": 4.235, "beta": 103.35}, "sites": [["Sr", "4i", 0.1635, 0, 0.2053], ["Os", "4i", 0.4369, 0, 0.2723], ["O", "4g", 0, 0.2832, 0], ["O", "8j", 0.1603, 0.2683, 0.6931]], "relaxed_in": "r²SCAN", "starting_structure": "a calculated one from the Alexandria database"}, "values": {"band_gap_eV": 2.26, "gap_type": "indirect", "least_direct_gap_eV": 2.35, "band_gap_with_spin_orbit_eV": null, "sizes_of_the_largest_moments_within_atomic_spheres_μB": {"Os": 0.6, "O": 0.15}}, "ground_state": {"method": "r²SCAN", "program": "dft", "energy_above_hull_meV_per_atom": 2, "band_gap_eV": 1.03, "band_gap_with_spin_orbit_eV": 0.98, "magnetic_order": "antiferromagnetic"}, "notes_on_the_results": {"notes": ["HSE06 with spin–orbit coupling isn't set up here for magnets. The change that the coupling makes in r²SCAN would leave a gap of 2.21 eV, but what it does to this partly filled shell there needn't hold in HSE06."]}, "run_times": {"this_property": ["HSE06 single point with band energies (20 atoms, 30 k-points, bands at 11 k-points, spin-polarised): 83 s on 16 vCPUs (Intel Xeon)."]}}